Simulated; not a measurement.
{"series": "Fe on In's site in ordered InGaZnO4, at each charge, as a scatterer of heat", "what_changes": "the charge", "about": "These values are gathered from the members' own records, and the series may have further members that aren't given here. A pair of members is compared in the methods that have both. The methods disagree on it if two put it in opposite orders, each by more than any stated margin, and it's otherwise too close to tell if one is within that margin. Signs are counted likewise. A percentage is null where the mean size is within the margin. Agreement between methods doesn't show that they're right.", "quantities": [{"quantity": "the thermal resistivity that 1e20 defects per cm³ add at 300 K, in m K/kW", "methods_and_checks": ["Each value is from VASP's force constants in that method, our T-matrix for one defect, and phono3py's Boltzmann equation, with our own sum over the three lowest branches. HSE06 and PBEsol take part of their force constants from r²SCAN, so the three aren't independent. Scattering by free carriers is left out, and for dopants that give them the measured added resistivity is typically four times r²SCAN's. For other impurities r²SCAN's is typically off by a factor of 1.6, either way. Both missed our pass mark of 1.5. Defects nearly always lower the conductivity, so the tally of signs says little here."], "members": [{"member": "a charge of +2", "r²SCAN": 9.71, "HSE06": 8.78, "PBEsol": 11.5}, {"member": "a charge of +1", "r²SCAN": 8.02, "HSE06": 6.5, "PBEsol": 13.3}, {"member": "a charge of 0", "r²SCAN": 2.11, "HSE06": 2.02, "PBEsol": 2.36}], "agreement": {"all methods": {"on_each_member's_sign": {"agree": 3, "disagree": 0}, "on_each_pair's_order": {"agree": 2, "disagree": 1}}, "HSE06 against r²SCAN": {"on_each_member's_sign": {"agree": 3, "disagree": 0}, "on_each_pair's_order": {"agree": 3, "disagree": 0}, "mean_difference": -0.847, "mean_absolute_difference_as_percent_of_the_mean_size": 12.8, "mean_absolute_difference_in_changes_between_members_as_percent_of_their_mean_size": 18.8}, "PBEsol against r²SCAN": {"on_each_member's_sign": {"agree": 3, "disagree": 0}, "on_each_pair's_order": {"agree": 2, "disagree": 1}, "mean_difference": 2.44, "mean_absolute_difference_as_percent_of_the_mean_size": 36.9, "mean_absolute_difference_in_changes_between_members_as_percent_of_their_mean_size": 66.2}}}, {"quantity": "the fall in the conductivity, as a mean over directions, at 300 K with 1e20 defects per cm³, in per cent", "methods_and_checks": ["Each value is from VASP's force constants in that method, our T-matrix for one defect, and phono3py's Boltzmann equation, with our own sum over the three lowest branches. HSE06 and PBEsol take part of their force constants from r²SCAN, so the three aren't independent. Scattering by free carriers is left out, and for dopants that give them the measured added resistivity is typically four times r²SCAN's. For other impurities r²SCAN's is typically off by a factor of 1.6, either way. Both missed our pass mark of 1.5. Defects nearly always lower the conductivity, so the tally of signs says little here."], "members": [{"member": "a charge of +2", "r²SCAN": 19.3, "HSE06": 18.3, "PBEsol": 21.1}, {"member": "a charge of +1", "r²SCAN": 16.5, "HSE06": 14.2, "PBEsol": 23.7}, {"member": "a charge of 0", "r²SCAN": 4.9, "HSE06": 4.9, "PBEsol": 5.2}], "agreement": {"margin": 1.0, "all methods": {"on_each_member's_sign": {"agree": 3, "disagree": 0}, "on_each_pair's_order": {"agree": 2, "disagree": 1}}, "HSE06 against r²SCAN": {"on_each_member's_sign": {"agree": 3, "disagree": 0}, "on_each_pair's_order": {"agree": 3, "disagree": 0}, "mean_difference": -1.1, "mean_absolute_difference_as_percent_of_the_mean_size": 8.1, "mean_absolute_difference_in_changes_between_members_as_percent_of_their_mean_size": 16.0}, "PBEsol against r²SCAN": {"on_each_member's_sign": {"agree": 3, "disagree": 0}, "on_each_pair's_order": {"agree": 2, "disagree": 1}, "mean_difference": 3.1, "mean_absolute_difference_as_percent_of_the_mean_size": 22.9, "mean_absolute_difference_in_changes_between_members_as_percent_of_their_mean_size": 47.9}}}, {"quantity": "the guest's mean stiffness against being moved alone, as a change in per cent from that of the atom that it replaces", "methods_and_checks": ["Each value is from VASP's force constants in that method, our T-matrix for one defect, and phono3py's Boltzmann equation, with our own sum over the three lowest branches. HSE06 and PBEsol take part of their force constants from r²SCAN, so the three aren't independent. Scattering by free carriers is left out, and for dopants that give them the measured added resistivity is typically four times r²SCAN's. For other impurities r²SCAN's is typically off by a factor of 1.6, either way. Both missed our pass mark of 1.5."], "members": [{"member": "a charge of +2", "r²SCAN": 28.0, "HSE06": 19.0, "PBEsol": 34.0}, {"member": "a charge of +1", "r²SCAN": 0.0, "HSE06": 2.0, "PBEsol": 4.0}, {"member": "a charge of 0", "r²SCAN": -33.0, "HSE06": -28.0, "PBEsol": -37.0}], "agreement": {"margin": 2.0, "all methods": {"on_each_member's_sign": {"agree": 2, "disagree": 0, "too_close_to_tell": 1}, "on_each_pair's_order": {"agree": 3, "disagree": 0}}, "HSE06 against r²SCAN": {"on_each_member's_sign": {"agree": 2, "disagree": 0, "too_close_to_tell": 1}, "on_each_pair's_order": {"agree": 3, "disagree": 0}, "mean_difference": -0.667, "mean_absolute_difference_as_percent_of_the_mean_size": 26.2, "mean_absolute_difference_in_changes_between_members_as_percent_of_their_mean_size": 23.0}, "PBEsol against r²SCAN": {"on_each_member's_sign": {"agree": 2, "disagree": 0, "too_close_to_tell": 1}, "on_each_pair's_order": {"agree": 3, "disagree": 0}, "mean_difference": 2.0, "mean_absolute_difference_as_percent_of_the_mean_size": 23.0, "mean_absolute_difference_in_changes_between_members_as_percent_of_their_mean_size": 16.4}}}]}